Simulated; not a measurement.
{"formula": "Rb3Co(NO3)Cl4", "space_group": "Pnma", "property": "magnetic ground state among collinear orders", "method": {"name": "r²SCAN+U (U = 2.3 eV on Co)", "program": "dft", "known_error": "On oxides and halides with a U in our tests, it told rightly whether a magnet has a net moment or is an antiferromagnet in 158 of 184, missed measured ordered moments by 0.3 μB on average, and gave an order to 10 of 11 that really have none. Its competing phases and elements may have used any of our builds. Put on one zero, their energies agreed within 0.13 meV per atom in nine of ten, but about one magnetic run in fifty ended in another state."}, "notes": ["The moments are spins alone, and a site's is that within a sphere whose radius is about 0.4 of its atom's shortest bond.", "A label such as Cl1 counts that element's sites, in the structure's order.", "In our tests on five chlorides and bromides, the gap in r²SCAN with a U was up to 1.5 eV too narrow."], "caution": "Some of these results are doubtful; see the notes after them.", "values": {"magnetic_order": "antiferromagnetic", "kind_of_order_is_decided_in_this_method": false, "net_moment_μB_per_formula_unit": 0.0, "site_moments_μB": {"Co": [2.58, -2.58], "Cl1": [0.04, -0.04], "Cl2": [0.05, -0.05], "Cl3": [0.05, -0.05]}, "list_of_orders": [{"order": "the ground state's order (spins opposed in none of the Co–Co pairs at 6.16 Å and all at 6.47 Å)", "energy_meV_per_magnetic_atom": -0.3}, {"order": "spins opposed in all of the Co–Co pairs at 6.16 Å and all at 6.47 Å", "energy_meV_per_magnetic_atom": -0.2}, {"order": "spins opposed in none of the Co–Co pairs at 6.16 Å and half at 6.47 Å", "energy_meV_per_magnetic_atom": -0.2}, {"order": "spins opposed in half of the Co–Co pairs at 6.16 Å and none at 6.47 Å", "energy_meV_per_magnetic_atom": -0.1}, {"order": "parallel spins", "energy_meV_per_magnetic_atom": 0}]}, "structure": {"cell": {"a": 9.376, "b": 10.111, "c": 12.509}, "sites": [["Rb", "4c", 0.0842, 0.25, 0.0336], ["Rb", "8d", 0.1194, 0.5051, 0.3197], ["Co", "4c", 0.1787, 0.25, 0.5905], ["N", "4c", 0.3405, 0.25, 0.2732], ["Cl", "4c", 0.1232, 0.25, 0.7689], ["Cl", "4c", 0.4708, 0.25, 0.005], ["Cl", "8d", 0.197, 0.563, 0.0536], ["O", "4c", 0.2147, 0.25, 0.239], ["O", "8d", 0.0981, 0.6425, 0.7916]], "relaxed_in": "r²SCAN+U (U = 2.3 eV on Co)", "starting_structure": "a measured one from the Crystallography Open Database"}, "ground_state": {"method": "r²SCAN+U", "program": "dft", "energy_above_hull_meV_per_atom": 0}, "notes_on_the_results": {"notes": ["By their coarse meshes of k-points, the list's energies can be several meV off.", "The lowest orders that were compared lie within 1 meV per magnetic atom of each other, so in this method the crystal would order only below about 10 K, if at all, unless other pairs of spins couple more strongly.", "The magnetic order is undecided, since the lowest states are too close to rank with confidence. One of them has a net moment of 3.0 μB per formula unit, and the values are for another. Spins are parallel out to 6.16 Å, and opposed in all of the Co–Co pairs at 6.47 Å and in all at 8.15 Å. The spins form alternating (010) layers, 5.1 Å apart. With its spins parallel, the net moment is 3.00 μB per formula unit, which counts the spin outside the spheres too.", "This is the lowest state found from ten collinear starts. The list's distances and energies, per Co, are from rougher runs with fewer k-points, on the structure relaxed from parallel spins. With the full k-points, and relaxed only where that promised a gain, this state lies 0.3 meV per Co below parallel spins. Relaxing this order promised next to no gain, so its structure is the one to which the parallel start relaxed. The list leaves out further states, from −0.1 up.", "The electrons with a U may settle in several states, and this is the lowest that a search found in this cell."]}}